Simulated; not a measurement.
{"formula": "Rb2LiPaTe4", "space_group": "P2/m", "property": "electric field gradients and quadrupole couplings", "method": {"name": "r²SCAN+rVV10", "program": "dft", "known_error": "In our tests on 74 crystals, 83 quadrupole couplings of various elements lay typically 10% from the measured ones, and within 25% four times in five, though small ones can be far off."}, "notes": ["The gradients are for atoms at rest. Vzz is the tensor's principal value of largest size. A coupling is the size of eQVzz/h, for the isotope's tabulated quadrupole moment Q (Stone, IAEA, INDC(NDS)-0833, 2021). A site's number counts its element's sites in the structure's order. The gradients are calculated with harder PAW data than usual, which can change the gradients at elements other than Pa by about a tenth.", "Spin–orbit coupling is left out, which can move the gradients at and beside Pa and Te. In our tests it moved some heavy elements' by next to nothing, and Bi's in Bi₂Se₃ by over half.", "The remaining notes are on the crystal's structure and ground state.", "Few compounds of Pa have been made, so a missing competing phase is likelier than usual.", "Without spin–orbit coupling, a narrow gap in r²SCAN+rVV10 of a compound of Sb, Te, Hg or Tl can be too wide as well as too narrow.", "With spin–orbit coupling a gap in r²SCAN+rVV10 is usually too narrow, so it needn't be nearer the real one than the gap without."], "values": {"sites": {"Rb1": {"Vzz_1e21_V_per_m2": -3.61, "asymmetry": 0.14, "isotope": "87Rb", "quadrupole_coupling_size_MHz": 11.7, "highest_NQR_line_MHz": 5.85}, "Rb2": {"Vzz_1e21_V_per_m2": -4.21, "asymmetry": 0.39, "isotope": "87Rb", "quadrupole_coupling_size_MHz": 13.6, "highest_NQR_line_MHz": 6.97}, "Li": {"Vzz_1e21_V_per_m2": 0.012, "asymmetry": 0.25, "isotope": "7Li", "quadrupole_coupling_size_MHz": 0.012, "highest_NQR_line_MHz": 0.006}, "Pa": {"Vzz_1e21_V_per_m2": -23.3, "asymmetry": 0.57, "Vzz_axis": "towards a neighbouring Te"}, "Te1": {"Vzz_1e21_V_per_m2": 3.34, "asymmetry": 0.77}, "Te2": {"Vzz_1e21_V_per_m2": -7.74, "asymmetry": 0.18}}}, "structure": {"cell": {"a": 7.607, "b": 4.568, "c": 8.72, "beta": 107.26}, "sites": [["Rb", "1a", 0, 0, 0], ["Rb", "1e", 0.5, 0.5, 0], ["Li", "1f", 0, 0.5, 0.5], ["Pa", "1g", 0.5, 0, 0.5], ["Te", "2m", 0.2459, 0, 0.6949], ["Te", "2n", 0.2715, 0.5, 0.3039]], "relaxed_in": "r²SCAN+rVV10", "starting_structure": "a calculated one from the Alexandria database"}, "ground_state": {"method": "r²SCAN+rVV10", "program": "dft", "energy_above_hull_meV_per_atom": 40, "magnetic_order": "none"}, "run_times": {"this_property": ["r²SCAN+rVV10 single point with electric field gradients (8 atoms, 140 k-points, 800 eV cutoff): 2.3 min on 4 vCPUs (Intel Xeon)."]}}